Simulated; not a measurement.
{"formula": "NiIr7", "space_group": "Fm-3m", "property": "shifts of the vibrations at Γ with pressure", "method": {"name": "harmonic modes at Γ, from force constants by displacements in r²SCAN, in cells with 2% less and more volume, with the shape and atoms relaxed, in the same magnetic order", "program": "The DFT code, with our own scripts for the modes and their slopes", "known_error": "In our only test on a metal, Sb, the slope was nearly twice the measured one, while in 14 insulators without moments, half of 62 measured slopes, all under 10 cm⁻¹ per GPa, were met within 0.4."}, "notes": ["A Grüneisen parameter is −d ln ν/d ln V, and a slope is that times the frequency over the bulk modulus, both at zero pressure and 0 K.", "In our tests, two codes' Grüneisen parameters differed by up to 0.15 for lines above 170 cm⁻¹, and mostly by up to 0.4 for those from 90 to 150, and none under 90 was compared. For a line near 90 cm⁻¹ that pressure softens fast, they were −5.9 and −4.4.", "In our tests on 20 non-magnetic metals in r²SCAN, 1.5 times the k-points along each axis changed the highest line's Grüneisen parameter by 3% or less in 18, and by 10 and 14% in the other two.", "The k-points can move a metal's low modes far: in our tests a denser mesh raised one by half in one metal, and made a large imaginary one real in another.", "The values leave out spin–orbit coupling.", "The remaining notes are on the crystal's structure and ground state.", "r²SCAN can give a metal moments that are too large, or that the real one lacks, and can choose the wrong order."], "caution": "Some of these results are doubtful; see the notes after them.", "structure": {"cell": {"a": 7.636}, "sites": [["Ni", "4a", 0, 0, 0], ["Ir", "4b", 0.5, 0.5, 0.5], ["Ir", "24d", 0, 0.25, 0.25]], "relaxed_in": "r²SCAN", "starting_structure": "a calculated one from the Alexandria database"}, "values": {"highest_mode_slope_cm-1_per_GPa": 1.7, "highest_mode_gruneisen_parameter": 2.83, "least_gruneisen_parameter_of_modes_from_50_cm-1": 1.4, "modes": [{"frequency_cm-1": 100, "symmetry": "T2u", "allowed_in": "neither Raman nor infrared", "gruneisen_parameter": 1.4, "slope_cm-1_per_GPa": 0.4, "kinetic_energy_and_motion": "Ir 100%"}, {"frequency_cm-1": 106, "symmetry": "Eu", "allowed_in": "neither Raman nor infrared", "gruneisen_parameter": 2.2, "slope_cm-1_per_GPa": 0.7, "kinetic_energy_and_motion": "Ir 100%"}, {"frequency_cm-1": 120, "symmetry": "T1u", "allowed_in": "infrared", "gruneisen_parameter": 2.4, "slope_cm-1_per_GPa": 0.8, "kinetic_energy_and_motion": "Ir 87%"}, {"frequency_cm-1": 136, "symmetry": "T2u", "allowed_in": "neither Raman nor infrared", "gruneisen_parameter": 2.7, "slope_cm-1_per_GPa": 1.1, "kinetic_energy_and_motion": "Ir 100%"}, {"frequency_cm-1": 152, "symmetry": "T1u", "allowed_in": "infrared", "gruneisen_parameter": 2.9, "slope_cm-1_per_GPa": 1.3, "kinetic_energy_and_motion": "Ir 88%"}, {"frequency_cm-1": 194, "symmetry": "T1u", "allowed_in": "infrared", "gruneisen_parameter": 3.1, "slope_cm-1_per_GPa": 1.7, "kinetic_energy_and_motion": "Ni 50%, Ir 50%"}, {"frequency_cm-1": 198, "symmetry": "T1u", "allowed_in": "infrared", "gruneisen_parameter": 3.14, "slope_cm-1_per_GPa": 1.8, "kinetic_energy_and_motion": "Ir 79%, Ni 21%"}, {"frequency_cm-1": 214, "symmetry": "A2u", "allowed_in": "neither Raman nor infrared", "gruneisen_parameter": 2.83, "slope_cm-1_per_GPa": 1.7, "kinetic_energy_and_motion": "Ir 100%"}], "bulk_modulus_GPa": 350}, "ground_state": {"method": "r²SCAN", "program": "dft", "energy_above_hull_meV_per_atom": 19, "magnetic_order": "ferromagnetic"}, "notes_on_the_results": {"notes": ["If it's really a metal, free electrons largely hide the infrared lines.", "A separate calculation of its harmonic spectrum, by frozen waves, found no imaginary mode at its own wavevectors."]}, "run_times": {"this_property": ["r²SCAN relaxation in a fixed cell, 3 runs (8 atoms, 9×9×9 k-mesh, spin-polarised, 1 step): 6 to 11 s each on 16 vCPUs (AMD EPYC), summing to 25 s.", "r²SCAN finite-difference Γ-point phonons with their ground state, 3 runs (8 atoms, 9×9×9 k-mesh, spin-polarised): 2.3 to 2.7 min each on 16 vCPUs, summing to 7.3 min.", "Together these used 2.1 vCPU-hours."]}}